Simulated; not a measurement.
{"formula": "La2MnIr4P3", "space_group": "P-4m2", "property": "magnetic ground state among collinear orders", "method": {"name": "r²SCAN", "program": "dft", "known_error": "On metals of V to Ni other than oxides and halides in our tests, it told rightly whether a magnet has a net moment or is an antiferromagnet in 82 of 96, made strong magnets' net moments 14% too large on average, and gave moments to 13 of 22 that have no magnetic order. Its competing phases and elements may have used any of our builds. Put on one zero, their energies agreed within 0.13 meV per atom in nine of ten, but about one magnetic run in fifty ended in another state."}, "notes": ["The moments are spins alone, and a site's is that within a sphere whose radius is about 0.4 of its atom's shortest bond.", "The values with spin–orbit coupling rest on a further run, with no atom moved and the spins started along c. All the others leave it out.", "Plain r²SCAN's moments in the antiferromagnetic metals that we tested were about right where the measured ones are large, but 1 to 2 μB too high where those are about 2 μB or less. Plain r²SCAN also gives moments, small or large, to many metals that have no magnetic order."], "caution": "Some of these results are doubtful; see the notes after them.", "values": {"magnetic_order": "antiferromagnetic", "kind_of_order_is_decided_in_this_method": true, "net_moment_μB_per_formula_unit": 0.0, "site_moments_μB": {"Mn": [3.33, -3.33]}, "with_spin_orbit": {"sizes_of_spin_moments_μB": {"Mn": 3.32}}, "without_it_on_the_same_k_points": {"sizes_of_spin_moments_μB": {"Mn": 3.34}}, "list_of_orders": [{"order": "the ground state's order (spins opposed in all of the Mn–Mn pairs at 4.12 Å and none at 10.13 Å)", "energy_meV_per_magnetic_atom": -177}, {"order": "spins opposed in all of the Mn–Mn pairs at 4.12 Å and half at 10.13 Å", "energy_meV_per_magnetic_atom": -169}, {"order": "spins opposed in 3/4 of the Mn–Mn pairs at 4.12 Å and none at 10.13 Å", "energy_meV_per_magnetic_atom": -161}, {"order": "spins opposed in all of the Mn–Mn pairs at 4.12 Å and all at 10.13 Å", "energy_meV_per_magnetic_atom": -160}, {"order": "parallel spins", "energy_meV_per_magnetic_atom": 0}]}, "structure": {"cell": {"a": 4.142, "c": 10.003}, "sites": [["La", "2g", 0, 0.5, 0.2482], ["Mn", "1a", 0, 0, 0], ["Ir", "1c", 0.5, 0.5, 0.5], ["Ir", "1d", 0, 0, 0.5], ["Ir", "2g", 0, 0.5, 0.8712], ["P", "1b", 0.5, 0.5, 0], ["P", "2g", 0, 0.5, 0.6354]], "relaxed_in": "r²SCAN", "starting_structure": "a calculated one from the Alexandria database"}, "ground_state": {"method": "r²SCAN", "program": "dft", "energy_above_hull_meV_per_atom": 60}, "notes_on_the_results": {"notes": ["By their coarse meshes of k-points, the list's energies can be several meV off.", "Spins are opposed in all of the Mn–Mn pairs at 4.14 Å and in none at 5.86 Å. The spins form alternating (110) layers, 2.9 Å apart.", "This is the lowest state found from eight collinear starts. The list's distances and energies, per Mn, are from rougher runs with fewer k-points, on the structure relaxed from parallel spins. With the two compared states relaxed and with the full k-points, this state lies 233 meV per Mn below parallel spins. The list leaves out further states, from −123 up."]}}